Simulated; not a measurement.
{"formula": "La3Ir7Ge2", "space_group": "R-3m", "property": "Bader charges", "method": {"name": "r²SCAN, with Bader's analysis of the density", "program": "our DFT code", "known_error": "In our tests on over 100 crystals, our DFT code's and VASP's mean charges of an element differed by 0.01 e in the median, and by about 0.3 e at most, in perchlorates, where our DFT code's match a calculation with all the electrons."}, "notes": ["Sites are numbered by element in the order of the structure's list, and are given only where an element's atoms differ by 0.05 e or more.", "A Bader charge is not an oxidation state: in a salt it's usually smaller, and in an alloy it also counts how the atoms share the space.", "Our own script averages the atoms' charges, and gives any maximum of the density on a bond between two like atoms of a non-metal or metalloid to those atoms.", "Electrons between the atoms, as in an electride, count as an atom's unless the density has a maximum there.", "The values leave out spin–orbit coupling."], "structure": {"cell": {"a": 5.587, "c": 24.504}, "sites": [["La", "3a", 0, 0, 0], ["La", "6c", 0, 0, 0.1414], ["Ir", "3b", 0, 0, 0.5], ["Ir", "18h", 0.167, 0.833, 0.255], ["Ge", "6c", 0, 0, 0.3341]], "relaxed_in": "r²SCAN", "starting_structure": "a calculated one from the Alexandria database"}, "values": {"mean_charges_e": {"La": 1.55, "Ir": -0.78, "Ge": 0.41}, "charges_of_unlike_sites_e": {"La1": 1.62, "La2": 1.52, "Ir1": -0.6, "Ir2": -0.81}, "mean_basin_volumes_Å3": {"La": 19.3, "Ir": 19.6, "Ge": 12.7}}, "ground_state": {"method": "r²SCAN", "program": "our DFT code", "energy_above_hull_meV_per_atom": 44, "magnetic_order": "none"}, "run_times": {"this_property": ["Our DFT code, r²SCAN single point with Bader charges (12 atoms, 392 k-points): 21 s on 4 vCPUs (AMD EPYC)."]}}